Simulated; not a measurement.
{"formula": "Tl2Ag2CdF6", "space_group": "C2/m", "property": "spin–orbit splittings at the band edges", "method": {"name": "r²SCAN with spin–orbit coupling", "program": "dft", "known_error": "In our tests on 11 semiconductors with no atom heavier than tellurium, r²SCAN's split-off energies were typically 5% under the measured ones (in Carrier and Wei, arXiv:cond-mat/0403409), while its gaps are usually too narrow, and its spin splittings have had only one test against measurement (Sakano et al., arXiv:1205.3005)."}, "notes": ["The bands, and so the gap, were made self-consistent with spin–orbit coupling, with no atom moved.", "The crystal has an inversion, which with time reversal keeps every level twofold, so no band's spins are split.", "Coordinates of k are in the reciprocal axes of the conventional cell.", "The remaining notes are on the crystal's structure and ground state.", "r²SCAN puts Cu's and Ag's filled d levels too high, so such a compound's gap is typically 1 to 2 eV too narrow, and can close."], "caution": "The crystal's structure or ground state is in some doubt; see the notes after the results.", "values": {"r²SCAN_gap_without_the_coupling_eV": 2.88, "r²SCAN_gap_with_the_coupling_eV": 2.79, "valence_top_at": "near k = (1, 0.35, −0.5)", "conduction_bottom_at": "zone-boundary point k = (1, 0, 0)", "valence_spin_splitting_meV": 0, "valence_spin_splitting_coefficient_α_eV_Å": 0, "conduction_spin_splitting_meV": 0, "conduction_spin_splitting_coefficient_α_eV_Å": 0}, "structure": {"cell": {"a": 11.367, "b": 5.795, "c": 7.199, "beta": 123.32}, "sites": [["Tl", "4i", 0.2349, 0, 0.7837], ["Ag", "4i", 0.4199, 0, 0.5997], ["Cd", "2a", 0, 0, 0], ["F", "4i", 0.2141, 0, 0.2987], ["F", "8j", 0.0829, 0.2552, 0.8652]], "relaxed_in": "r²SCAN", "starting_structure": "a calculated one from the Alexandria database"}, "ground_state": {"method": "r²SCAN", "program": "dft", "energy_above_hull_meV_per_atom": 61, "magnetic_order": "none"}, "notes_on_the_results": {"notes": ["Without the coupling, neither edge is a threefold level that lies clear of the other bands, so no split-off energy is given.", "The remaining notes are on the crystal's structure and ground state.", "Started from a learned potential's guess instead, DFT relaxes the crystal into another form, with space group C2/m and 17.43 Å³ per atom, which is 4 meV per atom lower."]}, "run_times": {"this_property": ["r²SCAN+SOC single point with band energies (11 atoms, 48 k-points, with a search for the band edges over many further k-points): 23 s on 16 vCPUs (Intel Xeon)."]}}